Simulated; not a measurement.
{"formula": "Na2LiAgI4", "space_group": "Pmn2_1", "property": "electric field gradients and quadrupole couplings", "method": {"name": "r²SCAN+rVV10", "program": "dft", "known_error": "In our tests on 74 crystals, 83 quadrupole couplings of various elements lay typically 10% from the measured ones, and within 25% four times in five, though small ones can be far off."}, "notes": ["The gradients are for atoms at rest. Vzz is the tensor's principal value of largest size. A coupling is the size of eQVzz/h, for the isotope's tabulated quadrupole moment Q (Stone, IAEA, INDC(NDS)-0833, 2021). A site's number counts its element's sites in the structure's order.", "Spin–orbit coupling is left out, which can move the gradients at and beside I. In our tests it moved some heavy elements' by next to nothing, and Bi's in Bi₂Se₃ by over half.", "The remaining notes are on the crystal's structure and ground state.", "r²SCAN+rVV10 puts Cu's and Ag's filled d levels too high, so such a compound's gap is typically 1 to 2 eV too narrow, and can close.", "With spin–orbit coupling a gap in r²SCAN+rVV10 is usually too narrow, so it needn't be nearer the real one than the gap without."], "caution": "Some of these results are doubtful; see the notes after them.", "structure": {"cell": {"a": 9.369, "b": 8.381, "c": 7.719}, "sites": [["Na", "4b", 0.2501, 0.1788, 0], ["Li", "2a", 0, 0.3328, 0.4938], ["Ag", "2a", 0, 0.6675, 0.9933], ["I", "2a", 0, 0.3563, 0.8483], ["I", "2a", 0, 0.6352, 0.3605], ["I", "4b", 0.2451, 0.1713, 0.394]], "relaxed_in": "r²SCAN+rVV10", "starting_structure": "a calculated one from the Alexandria database"}, "values": {"sites": {"Na": {"Vzz_1e21_V_per_m2": -0.25, "asymmetry": 0.22, "isotope": "23Na", "quadrupole_coupling_size_MHz": 0.63, "highest_NQR_line_MHz": 0.318}, "Li": {"Vzz_1e21_V_per_m2": 0.007, "asymmetry": 0.17, "isotope": "7Li", "quadrupole_coupling_size_MHz": 0.007, "highest_NQR_line_MHz": 0.0035}, "Ag": {"Vzz_1e21_V_per_m2": 0.55, "asymmetry": 0.91}, "I1": {"Vzz_1e21_V_per_m2": 14.1, "asymmetry": 0.56, "Vzz_axis": "towards a neighbouring Ag", "isotope": "127I", "quadrupole_coupling_size_MHz": 234, "highest_NQR_line_MHz": 66.6}, "I2": {"Vzz_1e21_V_per_m2": 13.4, "asymmetry": 0.6, "Vzz_axis": "towards a neighbouring Ag", "isotope": "127I", "quadrupole_coupling_size_MHz": 223, "highest_NQR_line_MHz": 63.0}, "I3": {"Vzz_1e21_V_per_m2": 13.9, "asymmetry": 0.2, "Vzz_axis": "towards a neighbouring Ag", "isotope": "127I", "quadrupole_coupling_size_MHz": 231, "highest_NQR_line_MHz": 68.8}}}, "ground_state": {"method": "r²SCAN+rVV10", "program": "dft", "energy_above_hull_meV_per_atom": 71, "magnetic_order": "none"}, "notes_on_the_results": {"notes": ["By Löwdin's projections, I1's p orbital along the axis of Vzz holds 1.84 electrons, and the two across it 1.91 each on average; I2's p orbital along the axis of Vzz holds 1.84 electrons, and the two across it 1.91 each on average; I3's p orbital along the axis of Vzz holds 1.84 electrons, and the two across it 1.91 each on average. These counts move charge from anions to cations, so they compare only between sites with like neighbours, and to about 0.03 electron. In our tests an imbalance of under 0.2 electron followed the gradient poorly.", "Where the asymmetry is near 1, Vzz's sign and axis say little."]}, "run_times": {"this_property": ["r²SCAN+rVV10 single point with electric field gradients (16 atoms, 72 k-points): 30 s on 16 vCPUs (Intel Xeon).", "r²SCAN+rVV10 single point (16 atoms, 72 k-points): 34 s on 16 vCPUs (Intel Xeon).", "Together these used 17 vCPU-minutes."]}}